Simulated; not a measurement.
{"formula": "SmRh2Sn4", "space_group": "Pnma", "property": "orbital make-up of the electronic states", "method": {"name": "r²SCAN, with Löwdin's projections of the states", "program": "our DFT code", "known_error": "In our tests on 61 crystals, our DFT code and VASP agreed within 0.05 eV on a centre and 1 point on a share nine times in ten, but another choice of orbitals often changes a share by 10 to 60% of itself, and typically moves a centre by 0.1 eV, or by 0.3 for an early metal's d and 0.7 for a metal's p."}, "notes": ["Our DFT code projects the states on free atoms' orbitals, made orthogonal by Löwdin's method, and our own script averages over energy, so counts and shares are approximate.", "A shell's centre is the mean energy of the middle 80% of its filled states, over all its element's atoms, and its marks are the means around their 10% and 90% points. Its count includes its share of the bonds, so a formally empty shell has one too.", "Energies are from the Fermi level, and states are counted down to −12 eV, or −17 for Sm 5d, Sn 5s and Sn 5p. A shell may have gaps between its marks, so its centre is a mean and needn't be a level. Weight in a distant band can pull a mark far out, and the centre too.", "Densities of states are of both spins, and are converged to about 5%, except beside narrow peaks and in dips. Those at the Fermi level are averaged over about 0.1 eV, so beside a steep edge they take in its tail.", "The rest of the states lies in shells that aren't named, such as most elements' outer s, or in no orbital, as between the atoms. Most metals' empty p shells aren't projected on, so their neighbours' counts and shares take in part of that weight.", "The d shell of Sm is wide enough to take in part of the neighbours' states, so its weight in the filled states and at the Fermi level can be too high.", "These states are calculated without spin–orbit coupling, which would split Sn 5p.", "The remaining notes are on the crystal's structure and ground state.", "Sm is calculated as trivalent, with its 4f electrons held in the core, so their moment and levels are left out. Its PAW file is pslibrary's, regenerated with an added f projector that was set by agreement with VASP.", "The ground state's values with spin–orbit coupling are our DFT code's without it, plus the changes that VASP finds in r²SCAN, since our DFT code can't add it with our PAW files that hold 4f electrons in the core."], "structure": {"cell": {"a": 18.411, "b": 4.454, "c": 7.225}, "sites": [["Sm", "4c", 0.1422, 0.25, 0.004], ["Rh", "4c", 0.213, 0.25, 0.5189], ["Rh", "4c", 0.4658, 0.25, 0.7519], ["Sn", "4c", 0.0668, 0.25, 0.4765], ["Sn", "4c", 0.3047, 0.25, 0.2257], ["Sn", "4c", 0.3184, 0.25, 0.8041], ["Sn", "4c", 0.4676, 0.25, 0.3702]], "relaxed_in": "r²SCAN", "starting_structure": "a calculated one from the Materials Project"}, "values": {"filled_shells": {"Sm 5d": {"electrons_per_atom": 2.4, "centre_eV": -2.88, "lower_mark_eV": -7.8, "upper_mark_eV": -0.6}, "Rh 4d": {"electrons_per_atom": 8.5, "centre_eV": -2.8, "lower_mark_eV": -4.7, "upper_mark_eV": -1.4}, "Sn 5s": {"electrons_per_atom": 1.4, "centre_eV": -7.9, "lower_mark_eV": -10.1, "upper_mark_eV": -3.2}, "Sn 5p": {"electrons_per_atom": 2.5, "centre_eV": -3.54, "lower_mark_eV": -7.5, "upper_mark_eV": -1.0}}, "states_at_the_fermi_level_per_eV_per_atom": 0.28, "mean_states_per_eV_per_atom_in_ranges_from_the_fermi_level": {"−1.5 to 0 eV": 0.46, "−0.3 to 0 eV": 0.28, "0 to 0.3 eV": 0.26, "0 to 1.5 eV": 0.44}, "shares_at_the_fermi_level_percent": {"Sn 5p": 35, "Rh 4d": 29, "Sm 5d": 20, "Sn 5s": 10, "the rest": 5}, "states_at_the_fermi_level_per_eV_per_atom_of_its_element": {"Sm 5d": 0.39, "Rh 4d": 0.29, "Sn 5s": 0.052, "Sn 5p": 0.18}}, "ground_state": {"method": "r²SCAN", "program": "our DFT code", "energy_above_hull_meV_per_atom": 0, "magnetic_order_without_4f_moments": "none"}, "notes_on_the_results": {"notes": ["Within 1.5 eV of the Fermi level the density of states, per eV and atom and averaged over about 0.1 eV, is highest (0.82) at the lower end of that range. Within 1.5 eV of the Fermi level it is lowest (0.25) at +0.30 eV."]}, "run_times": {"this_property": ["Our DFT code, r²SCAN single point with density of states (28 atoms, 120 k-points, 540-point k-mesh for the density of states): 2.4 min on 16 vCPUs (AMD EPYC)."]}}